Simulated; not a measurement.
{"formula": "TlCaAsI6", "space_group": "P312", "property": "relaxed structure and formation energy", "method": {"name": "r²SCAN+rVV10", "program": "our DFT code"}, "notes": ["A learned potential took the relaxation's first steps, and DFT finished it. No distortion of lower symmetry was looked for, except any that an order of spins or orbitals brings, so the crystal may be unstable against one.", "The values with spin–orbit coupling rest on a further run, with no atom moved. All the others leave it out. In our tests on six compounds, our DFT code and VASP differed by 0.01 eV per atom on average in the coupling's effect on the formation energy.", "The hull is built from a list of measured and predicted phases of these elements, in the same method. Most of those were relaxed by a learned potential and then loosely by DFT, which in a few left the potential's cell as it was.", "Without spin–orbit coupling, which lowers free atoms of Tl, Pb, Bi and Po, the cohesive energy is too high.", "The formation energy is relative to hcp Tl, fcc Ca, grey As and solid I₂.", "Our list of phases has no other structure of this formula, so none was compared.", "Without spin–orbit coupling, the gap in r²SCAN+rVV10 of a halide of Tl or Pb is typically about 10% too narrow.", "With spin–orbit coupling a gap in r²SCAN+rVV10 is usually too narrow, so it needn't be nearer the real one than the gap without."], "structure": {"cell": {"a": 7.688, "c": 7.302}, "sites": [["Tl", "1a", 0, 0, 0], ["Ca", "1d", "1/3", "2/3", 0.5], ["As", "1f", "2/3", "1/3", 0.5], ["I", "6l", 0.3746, 0.0227, 0.7336]], "relaxed_in": "r²SCAN+rVV10", "before_relaxation": {"source": "a calculated one from the Alexandria database", "space_group": "P312", "cell": {"a": 7.79, "c": 7.586}, "sites": [["Tl", "1a", 0, 0, 0], ["Ca", "1d", "1/3", "2/3", 0.5], ["As", "1f", "2/3", "1/3", 0.5], ["I", "6l", 0.376, 0.0235, 0.7259]]}}, "values": {"formation_energy_eV_per_atom": -0.816, "energy_above_hull_meV_per_atom": 53, "cohesive_energy_eV_per_atom": 2.63, "band_gap_eV": 2.02, "gap_is_direct": false, "least_direct_gap_eV": 2.29, "density_g_per_cm3": 4.8, "volume_Å3_per_atom": 41.53, "magnetic_order": "none", "formation_energy_with_spin_orbit_eV_per_atom": -0.787, "band_gap_with_spin_orbit_eV": 1.68, "least_direct_gap_with_spin_orbit_eV": 2.01, "dimensions_of_bonding": 3, "is_polar": false, "nearest_neighbours_Å": {"As–I": 2.88, "Ca–I": 3.1, "Tl–I": 3.41}, "neighbours": {"Tl": "6 I at 3.41 Å [TlI₆ octahedron, angles 86 to 93°]", "Ca": "6 I at 3.10 Å [CaI₆ octahedron, angles 80 to 95°]", "As": "6 I at 2.88 Å [AsI₆ octahedron, angles 88 to 95°]", "I": "1 As at 2.88 Å, 1 Ca at 3.10 Å and 1 Tl at 3.41 Å"}, "lowest_mixture_of_other_formulas": [{"formula": "Tl3As2I9", "space_group": "P2_1/c", "share_of_atoms": 0.518, "formation_energy_eV_per_atom": -0.431, "structure_is_by_analogy": true}, {"formula": "CaI2", "space_group": "P-3m1", "share_of_atoms": 0.333, "formation_energy_eV_per_atom": -1.849, "structure_is_from": "the Materials Project"}, {"formula": "AsI3", "space_group": "R-3", "share_of_atoms": 0.148, "formation_energy_eV_per_atom": -0.198, "structure_is_from": "the Materials Project"}], "energy_above_that_mixture_meV_per_atom": 53}, "notes_on_the_results": {"notes": ["Through its 6 I, Tl shares corners with 6 Ca and 6 As. Through its 6 I, Ca shares edges with 3 As, and corners with 6 Tl. Through its 6 I, As shares edges with 3 Ca, and corners with 6 Tl.", "No moments survive from a start with parallel spins.", "The band gap is indirect, from Γ to a point near k = (0.09, 0.09, 0.39). The least direct gap lies at a point near k = (0.09, 0.09, 0.35). Here k is in the reciprocal axes of the conventional cell."], "on_the_method": {"known_error": "On compounds with a large volume per atom in our tests, it missed measured formation enthalpies by 0.06 eV per atom and volumes by 1.7% on average. Its competing phases and elements may have used any of our builds. Put on one zero, their energies agreed within 0.13 meV per atom in nine of ten, but about one magnetic run in fifty ended in another state."}}, "run_times": {"relaxation_and_ground_state": ["The learned potential PET-MAD, first guess at the structure, which DFT may not use (9 atoms): 9 s on 4 vCPUs (AMD EPYC).", "Our DFT code, r²SCAN+rVV10 single point, 2 runs (9 atoms, 3×3×3 k-mesh): 10 s and 14 s (spin-polarised) on 4 vCPUs (Intel Xeon).", "Our DFT code, r²SCAN+rVV10 relaxation (9 atoms, 3×3×3 k-mesh, 6 steps): 16 s on 4 vCPUs (Intel Xeon).", "Our DFT code, r²SCAN+rVV10 relaxation (9 atoms, 5×5×5 k-mesh, 2 steps): 7 s on 16 vCPUs (Intel Xeon).", "Our DFT code, r²SCAN+rVV10 single point with band energies, 3 runs (9 atoms, 36 k-points): from 16 s (bands at 19 k-points) to 23 s (bands at 39 k-points) on 4 vCPUs (Intel Xeon), summing to 58 s.", "Our DFT code, r²SCAN+rVV10+SOC single point with band energies, 2 runs (9 atoms, 3×3×3 k-mesh): 13 s (bands at 11 k-points) and 15 s (with a search for the band edges over many further k-points) on 16 vCPUs (Intel Xeon).", "Together these used 16 vCPU-minutes."]}}